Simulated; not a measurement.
{"formula": "Ir2Si3", "space_group": "P6_3/mmc", "property": "band gap", "method": {"name": "HSE06, without phonons or spin–orbit coupling", "program": "dft", "known_error": "In our tests HSE06 closed several narrow gaps, of up to 0.3 eV, and an optical one of 0.75 eV. A zero can also be false where the real crystal has a lower symmetry."}, "values": {"band_gap_eV": 0.0, "band_gap_with_spin_orbit_eV": null}, "structure": {"cell": {"a": 3.779, "c": 12.289}, "sites": [["Ir", "4f", "1/3", "2/3", 0.1385], ["Si", "2b", 0, 0, 0.25], ["Si", "4f", "1/3", "2/3", 0.5591]], "relaxed_in": "r²SCAN", "starting_structure": "a calculated one from the Alexandria database"}, "ground_state": {"method": "r²SCAN", "program": "dft", "energy_above_hull_meV_per_atom": 111, "band_gap_eV": 0.0, "band_gap_with_spin_orbit_eV": 0.0, "magnetic_order": "none"}, "notes_on_the_results": {"notes": ["HSE06 with spin–orbit coupling wasn't run, since so plain a metal would have no gap with it either."]}, "run_times": {"this_property": ["HSE06 single point with band energies (10 atoms, 147 k-points, bands at 7 k-points): 96 s on 16 vCPUs (AMD EPYC)."]}}